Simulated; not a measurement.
{"formula": "BaBe2(BO3)2", "space_group": "Fddd", "property": "Seebeck coefficient against doping and temperature", "of": {"carriers": "electrons"}, "method": {"name": "Boltzmann equation at a constant relaxation time, on r²SCAN's bands with spin–orbit coupling", "program": "The DFT code and BoltzTraP2 26.3.1", "known_error": "In our only tests with gaps over 1 eV in r²SCAN, on three oxides and TiCoSb, whose gaps reach 2.2 eV, it fell short of all 14 measured coefficients, typically by a third."}, "notes": ["BoltzTraP2 interpolated the bands from 109 k-points that symmetry leaves distinct, and misses further points near the edges by about 2 meV.", "Each mass is that of one parabolic band with as many electrons and the same conductivity or Seebeck coefficient.", "The values without an axis are for grains of all orientations side by side.", "While one sign of carrier conducts, the coefficient depends on how the relaxation time changes with energy, and not on its length. The second set of values has scattering in proportion to the density of states, which in doped crystals missed measurements by more, nearly always falling short, and sometimes had the wrong sign.", "Doping only moves the Fermi level in the static crystal's bands, which is crude at 10²¹ per cm³. Phonon drag and polarons are left out, and whether the crystal can be so doped or so heated isn't calculated.", "The remaining notes are on the crystal's structure and ground state.", "The gap in r²SCAN is typically 20 to 30% too narrow, by our tests."], "structure": {"origin_choice": 2, "cell": {"a": 6.289, "b": 11.735, "c": 12.999}, "sites": [["Ba", "8a", 0.125, 0.125, 0.125], ["Be", "16g", 0.125, 0.125, 0.5326], ["B", "16f", 0.125, 0.4102, 0.125], ["O", "16f", 0.125, 0.5273, 0.125], ["O", "32h", 0.0819, 0.3521, 0.0361]], "relaxed_in": "r²SCAN", "starting_structure": "a measured one from the Crystallography Open Database"}, "values": {"net_doping_per_cm3": [1e+18, 1e+19, 1e+20, 1e+21], "seebeck_coefficient_microvolt_per_K": {"300 K": [-424, -237, -118, -44], "600 K": [-573, -379, -210, -84], "900 K": [-656, -459, -272, -116]}, "seebeck_coefficient_with_scattering_by_density_of_states_microvolt_per_K": {"300 K": [-349, -159, -15, -13], "600 K": [-454, -259, -92, -23], "900 K": [-532, -336, -154, -38]}, "seebeck_coefficient_by_axis_microvolt_per_K": {"a": {"300 K": [-435, -249, -131, -48], "600 K": [-590, -396, -223, -93], "900 K": [-672, -475, -286, -128]}, "b": {"300 K": [-411, -221, -100, -41], "600 K": [-551, -357, -193, -77], "900 K": [-637, -440, -255, -103]}, "c": {"300 K": [-421, -233, -110, -35], "600 K": [-559, -365, -195, -65], "900 K": [-636, -438, -251, -92]}}, "conductivity_over_relaxation_time_1e18_per_ohm_m_s": {"300 K": [0.054, 0.53, 4.3, 31], "600 K": [0.042, 0.42, 3.8, 29], "900 K": [0.035, 0.34, 3.3, 26]}, "conductivity_over_relaxation_time_by_axis_1e18_per_ohm_m_s": {"a": {"300 K": [0.071, 0.71, 6.5, 54], "600 K": [0.064, 0.64, 6.1, 52], "900 K": [0.057, 0.56, 5.5, 47]}, "b": {"300 K": [0.042, 0.41, 2.7, 17], "600 K": [0.028, 0.28, 2.3, 16], "900 K": [0.021, 0.21, 1.9, 14]}, "c": {"300 K": [0.047, 0.46, 3.5, 21], "600 K": [0.035, 0.34, 3.0, 19], "900 K": [0.026, 0.26, 2.4, 16]}}, "fermi_level_above_the_conduction_band_bottom_eV": {"300 K": [-0.06, 0.01, 0.11, 0.3], "600 K": [-0.19, -0.07, 0.07, 0.28], "900 K": [-0.37, -0.19, 0.0, 0.25]}, "conductivity_mass_in_electron_masses": {"300 K": [0.53, 0.54, 0.66, 0.91], "600 K": [0.67, 0.67, 0.74, 0.98], "900 K": [0.81, 0.82, 0.86, 1.1]}, "seebeck_mass_in_electron_masses": {"300 K": [0.58, 0.61, 0.96, 1.5], "600 K": [0.93, 0.95, 1.1, 1.5], "900 K": [1.2, 1.2, 1.3, 1.4]}, "highest_power_factor_over_relaxation_time_1e10_W_per_m_K2_s": {"300 K": 7.6, "600 K": 23, "900 K": 36}, "doping_at_that_power_factor_per_cm3": {"300 K": 3e+20, "600 K": 5e+20, "900 K": 6e+20}, "seebeck_coefficient_at_that_power_factor_microvolt_per_K": {"300 K": -80, "600 K": -120, "900 K": -149}, "with_a_coefficient_of_at_least_100_microvolt_per_K": {"highest_power_factor_over_relaxation_time_1e10_W_per_m_K2_s": {"300 K": 7.1}, "doping_at_that_power_factor_per_cm3": {"300 K": 2e+20}, "seebeck_coefficient_at_that_power_factor_microvolt_per_K": {"300 K": -101}}, "gap_of_these_bands_eV": 6.26}, "ground_state": {"method": "r²SCAN", "program": "dft", "energy_above_hull_meV_per_atom": 0, "magnetic_order": "none"}, "notes_on_the_results": {"notes": ["The bands have a gap of 6.26 eV, against a gap of 6.26 eV without spin–orbit coupling.", "Within 0.3 eV of their bottom, the conduction bands have minima at Γ (one valley) and at Γ (one valley, 0.10 eV higher).", "The highest power factor is sought among the dopings of 10¹⁷ to 10²¹ per cm³ that give the coefficient the carriers' own sign, and leave the Fermi level within 0.5 eV of the gap. At 300 K its coefficient is under 100 μV/K in size, so the carriers' own conduction of heat would leave a poor thermoelectric."]}, "run_times": {"this_property": ["r²SCAN+SOC single point with band energies, 3 runs (22 atoms, 45 k-points): from 12 s (bands at 13 k-points) to 36 s (bands at 88 k-points) on 16 vCPUs (AMD EPYC), summing to 69 s.", "BoltzTraP2, band interpolation and Boltzmann transport (22 atoms, 15 bands, 109 irreducible k-points): 7 s on 4 vCPUs (AMD EPYC).", "BoltzTraP2, band interpolation and search for valleys (22 atoms, 15 bands, 109 irreducible k-points): 3 s on 4 vCPUs (AMD EPYC).", "Together these used 19 vCPU-minutes."]}}